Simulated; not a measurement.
{"formula": "SrAg6F8", "space_group": "R-3", "property": "Seebeck coefficient against doping and temperature", "of": {"carriers": "electrons"}, "method": {"name": "Boltzmann equation at a constant relaxation time, on r²SCAN's bands with spin–orbit coupling", "program": "The DFT code and BoltzTraP2 26.3.1", "known_error": "In our only tests with gaps over 1 eV in r²SCAN, on three oxides and TiCoSb, whose gaps reach 2.2 eV, it fell short of all 14 measured coefficients, typically by a third."}, "notes": ["BoltzTraP2 interpolated the bands from 75 k-points that symmetry leaves distinct, and misses further points near the edges by about 1 meV.", "Each mass is that of one parabolic band with as many electrons and the same conductivity or Seebeck coefficient. Those are of the electrons alone, and count the undoped crystal's own among them.", "The values without an axis are for grains of all orientations side by side.", "While one sign of carrier conducts, the coefficient depends on how the relaxation time changes with energy, and not on its length. The second set of values has scattering in proportion to the density of states, which in doped crystals missed measurements by more, nearly always falling short, and sometimes had the wrong sign.", "The highest power factor is sought among the dopings of 10¹⁷ to 10²¹ per cm³ that give the coefficient the carriers' own sign, and leave the Fermi level within 0.5 eV of the gap.", "Doping only moves the Fermi level in the static crystal's bands, which is crude at 10²¹ per cm³. Phonon drag and polarons are left out, and whether the crystal can be so doped or so heated isn't calculated.", "The remaining notes are on the crystal's structure and ground state.", "r²SCAN puts Cu's and Ag's filled d levels too high, so such a compound's gap is typically 1 to 2 eV too narrow, and can close."], "caution": "Some of these results are doubtful; see the notes after them.", "structure": {"cell": {"a": 9.522, "c": 8.954}, "sites": [["Ag", "18f", 0.0041, 0.2192, 0.3805], ["Sr", "3a", 0, 0, 0], ["F", "6c", 0, 0, 0.2815], ["F", "18f", 0.0446, 0.7811, 0.101]], "relaxed_in": "r²SCAN", "starting_structure": "a calculated one from the Alexandria database"}, "values": {"net_doping_per_cm3": [1e+18, 1e+19, 1e+20, 1e+21], "seebeck_coefficient_microvolt_per_K": {"300 K": [-432, -239, -84, null], "600 K": [-523, -327, -147, null], "900 K": [-557, -380, -192, -59]}, "seebeck_coefficient_with_scattering_by_density_of_states_microvolt_per_K": {"300 K": [-381, -193, -55, null], "600 K": [-472, -277, -105, null], "900 K": [-507, -328, -144, -25]}, "seebeck_coefficient_by_axis_microvolt_per_K": {"a": {"300 K": [-432, -239, -84, null], "600 K": [-523, -327, -147, null], "900 K": [-557, -380, -193, -60]}, "c": {"300 K": [-432, -239, -84, null], "600 K": [-522, -326, -146, null], "900 K": [-558, -379, -192, -58]}}, "conductivity_over_relaxation_time_1e18_per_ohm_m_s": {"300 K": [0.044, 0.44, 4.2, null], "600 K": [0.043, 0.42, 4.1, null], "900 K": [0.05, 0.41, 4.0, 33]}, "conductivity_over_relaxation_time_by_axis_1e18_per_ohm_m_s": {"a": {"300 K": [0.044, 0.44, 4.2, null], "600 K": [0.043, 0.43, 4.1, null], "900 K": [0.05, 0.41, 4.0, 33]}, "c": {"300 K": [0.044, 0.44, 4.2, null], "600 K": [0.042, 0.42, 4.1, null], "900 K": [0.05, 0.41, 3.9, 32]}}, "undoped_seebeck_coefficient_microvolt_per_K": {"900 K": -619}, "undoped_seebeck_coefficient_with_scattering_by_density_of_states_microvolt_per_K": {"900 K": -581}, "undoped_seebeck_coefficient_by_axis_microvolt_per_K": {"a": {"900 K": -615}, "c": {"900 K": -626}}, "undoped_conductivity_over_relaxation_time_1e18_per_ohm_m_s": {"900 K": 0.021}, "undoped_conductivity_over_relaxation_time_by_axis_1e18_per_ohm_m_s": {"a": {"900 K": 0.022}, "c": {"900 K": 0.021}}, "undoped_carriers_of_each_sign_per_cm3": {"900 K": 5.2e+17}, "fermi_level_above_the_conduction_band_bottom_eV": {"300 K": [-0.06, 0.0, 0.12, null], "600 K": [-0.18, -0.06, 0.1, null], "900 K": [-0.31, -0.14, 0.07, 0.49]}, "conductivity_mass_in_electron_masses": {"300 K": [0.64, 0.64, 0.67, null], "600 K": [0.66, 0.66, 0.69, null], "900 K": [0.69, 0.69, 0.71, 0.86]}, "seebeck_mass_in_electron_masses": {"300 K": [0.62, 0.62, 0.63, null], "600 K": [0.63, 0.63, 0.64, null], "900 K": [0.64, 0.64, 0.65, 0.67]}, "highest_power_factor_over_relaxation_time_1e10_W_per_m_K2_s": {"300 K": 3.2, "600 K": 8.9, "900 K": 16}, "doping_at_that_power_factor_per_cm3": {"300 K": 4e+19, "600 K": 1e+20, "900 K": 2e+20}, "seebeck_coefficient_at_that_power_factor_microvolt_per_K": {"300 K": -132, "600 K": -134, "900 K": -136}, "gap_of_these_bands_eV": 1.12}, "ground_state": {"method": "r²SCAN", "program": "dft", "energy_above_hull_meV_per_atom": 58, "magnetic_order": "none"}, "notes_on_the_results": {"notes": ["The undoped crystal's own electrons and holes change the coefficient by 10 μV/K or more up to 10¹⁸ per cm³ at 900 K, and the second set's often at heavier doping and lower temperature too. Those values hang on the gap, and on giving electrons and holes the same relaxation time. r²SCAN usually makes a gap too narrow. HSE06 gives these bands a gap of 2.39 eV.", "The bands have a gap of 1.12 eV, against a gap of 1.19 eV without spin–orbit coupling.", "Within 0.3 eV of their bottom, the conduction bands have minima at Γ (one valley).", "The undoped values hang on the gap, and the coefficient above all on the assumption that electrons and holes have the same relaxation time. At 300 and 600 K the gap is too wide for the sums to give them.", "A null Seebeck coefficient at one doping is where the Fermi level would lie over 0.5 eV beyond the gap, which wasn't calculated."]}, "run_times": {"this_property": ["r²SCAN+SOC single point with band energies, 3 runs (15 atoms, 54 k-points): from 7 s (bands at 15 k-points) to 21 s (bands at 32 k-points) on 16 vCPUs, summing to 47 s.", "BoltzTraP2, band interpolation and Boltzmann transport (15 atoms, 17 bands, 75 irreducible k-points): 7 s on 4 vCPUs (Intel Xeon).", "BoltzTraP2, band interpolation and search for valleys (15 atoms, 17 bands, 75 irreducible k-points): 3 s on 4 vCPUs (Intel Xeon).", "Together these used 13 vCPU-minutes."]}}